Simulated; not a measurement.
{"formula": "FeCrTeO6", "space_group": "P4_2nm", "property": "infrared spectrum", "method": {"name": "r²SCAN+U (U = 2.5 eV on Fe and 1 eV on Cr), from the harmonic vibrations at Γ and the Born charges, with those charges from Berry phases, and with the electronic permittivity in HSE06", "program": "dft", "known_error": "In our tests of r²SCAN on 200 measured infrared and Raman lines of 41 crystals, half of the frequencies were within 1.6% and nine in ten within 7%, soft ones worst, but no intensity was compared with a measurement; none of those tests was on a magnet."}, "notes": ["In our tests HSE06's electronic permittivity was 5% below the measured one in MnO, and 7 to 25% below PBEsol+U's in four oxides.", "By symmetry, the optical modes are 3B1 + 9B2, seen in Raman spectra alone; 8A1 + 14E, seen in both Raman and infrared spectra; and 3A2, seen in neither.", "Only a few kinds of bond are examined in naming a mode's motion, so it may also stretch others.", "The lines are at their harmonic, transverse frequencies. Stability away from Γ wasn't calculated. Intensities are areas, averaged over directions and for a mole of the formula as it's written. A relative one has the largest as 100, and is null where symmetry forbids the line. Brackets give the direction of the field that is absorbed. Only the main shares of the kinetic energy are given.", "The values leave out spin–orbit coupling.", "The remaining notes are on the crystal's structure and ground state.", "In our tests on oxides, the gap in r²SCAN with a U missed measured ones by 0.5 eV on average, and was about as often too wide as too narrow.", "r²SCAN+U can choose the wrong magnetic order, or give one to a crystal that really has none."], "caution": "Some of these results are doubtful; see the notes after them.", "structure": {"cell": {"a": 4.592, "c": 9.066}, "sites": [["Fe", "2a", 0, 0, 0], ["Cr", "2a", 0, 0, 0.3295], ["Te", "2a", 0, 0, 0.6645], ["O", "4c", 0.1942, 0.1942, 0.8248], ["O", "4c", 0.202, 0.202, 0.1652], ["O", "4c", 0.1902, 0.1902, 0.5011]], "relaxed_in": "r²SCAN+U (U = 2.5 eV on Fe and 1 eV on Cr)", "starting_structure": "a calculated one from the Materials Project"}, "values": {"infrared_active_lines": 22, "strongest_line_cm-1": 478, "its_intensity_km_per_mol": 2505, "total_intensity_km_per_mol": 8139, "highest_polar_longitudinal_frequency_cm-1": 792, "lines": [{"frequency_cm-1": 123, "symmetry": "E (⊥ c)", "relative_intensity": 0, "raman_active": true, "kinetic_energy": "Te 58%, Fe 28%"}, {"frequency_cm-1": 124, "symmetry": "B1", "relative_intensity": null, "raman_active": true, "kinetic_energy": "O 100%"}, {"frequency_cm-1": 177, "symmetry": "E (⊥ c)", "relative_intensity": 0, "raman_active": true, "kinetic_energy": "Fe 43%, Cr 36%, O 15%"}, {"frequency_cm-1": 192, "symmetry": "B2", "relative_intensity": null, "raman_active": true, "kinetic_energy": "Te 53%, Fe 25%"}, {"frequency_cm-1": 204, "symmetry": "A2", "relative_intensity": null, "raman_active": false, "kinetic_energy": "O 100%"}, {"frequency_cm-1": 235, "symmetry": "E (⊥ c)", "relative_intensity": 17, "raman_active": true, "kinetic_energy": "Fe 69%, O 21%"}, {"frequency_cm-1": 268, "symmetry": "A2", "relative_intensity": null, "raman_active": false, "kinetic_energy": "O 100%"}, {"frequency_cm-1": 276, "symmetry": "E (⊥ c)", "relative_intensity": 8, "raman_active": true, "kinetic_energy": "O 70%, Cr 17%"}, {"frequency_cm-1": 277, "symmetry": "B2", "relative_intensity": null, "raman_active": true, "kinetic_energy": "Fe 37%, Te 29%, O 22%"}, {"frequency_cm-1": 290, "symmetry": "E (⊥ c)", "relative_intensity": 3, "raman_active": true, "kinetic_energy": "O 71%"}, {"frequency_cm-1": 309, "symmetry": "E (⊥ c)", "relative_intensity": 16, "raman_active": true, "kinetic_energy": "O 59%, Te 25%"}, {"frequency_cm-1": 318, "symmetry": "A1 (∥ c)", "relative_intensity": 8, "raman_active": true, "kinetic_energy": "Fe 81%"}, {"frequency_cm-1": 318, "symmetry": "E (⊥ c)", "relative_intensity": 8, "raman_active": true, "kinetic_energy": "Cr 52%, O 41%"}, {"frequency_cm-1": 323, "symmetry": "B2", "relative_intensity": null, "raman_active": true, "kinetic_energy": "Cr 55%, Fe 23%, O 22%"}, {"frequency_cm-1": 335, "symmetry": "B1", "relative_intensity": null, "raman_active": true, "kinetic_energy": "O 100%"}, {"frequency_cm-1": 354, "symmetry": "E (⊥ c)", "relative_intensity": 26, "raman_active": true, "kinetic_energy": "Cr 32%, Te 26%, O 23%"}, {"frequency_cm-1": 367, "symmetry": "A1 (∥ c)", "relative_intensity": 0, "raman_active": true, "kinetic_energy": "Cr 59%, Te 36%"}, {"frequency_cm-1": 391, "symmetry": "B1", "relative_intensity": null, "raman_active": true, "kinetic_energy": "O 100%"}, {"frequency_cm-1": 409, "symmetry": "A2", "relative_intensity": null, "raman_active": false, "kinetic_energy": "O 100%"}, {"frequency_cm-1": 452, "symmetry": "E (⊥ c)", "relative_intensity": 7, "raman_active": true, "kinetic_energy": "O 93%", "motion": "stretches Cr–O"}, {"frequency_cm-1": 478, "symmetry": "A1 (∥ c)", "relative_intensity": 100, "raman_active": true, "kinetic_energy": "O 68%, Cr 20%", "motion": "stretches Cr–O"}, {"frequency_cm-1": 491, "symmetry": "E (⊥ c)", "relative_intensity": 0, "raman_active": true, "kinetic_energy": "O 95%", "motion": "stretches Cr–O"}, {"frequency_cm-1": 527, "symmetry": "E (⊥ c)", "relative_intensity": 23, "raman_active": true, "kinetic_energy": "O 93%", "motion": "stretches Cr–O"}, {"frequency_cm-1": 533, "symmetry": "B2", "relative_intensity": null, "raman_active": true, "kinetic_energy": "O 93%", "motion": "stretches Cr–O"}, {"frequency_cm-1": 564, "symmetry": "A1 (∥ c)", "relative_intensity": 2, "raman_active": true, "kinetic_energy": "O 99%"}, {"frequency_cm-1": 574, "symmetry": "A1 (∥ c)", "relative_intensity": 0, "raman_active": true, "kinetic_energy": "O 99%", "motion": "stretches Cr–O"}, {"frequency_cm-1": 600, "symmetry": "E (⊥ c)", "relative_intensity": 2, "raman_active": true, "kinetic_energy": "O 99%", "motion": "stretches Te–O"}, {"frequency_cm-1": 605, "symmetry": "E (⊥ c)", "relative_intensity": 11, "raman_active": true, "kinetic_energy": "O 90%", "motion": "stretches Te–O"}, {"frequency_cm-1": 619, "symmetry": "B2", "relative_intensity": null, "raman_active": true, "kinetic_energy": "O 86%"}, {"frequency_cm-1": 639, "symmetry": "E (⊥ c)", "relative_intensity": 88, "raman_active": true, "kinetic_energy": "O 92%", "motion": "stretches Te–O"}, {"frequency_cm-1": 646, "symmetry": "B2", "relative_intensity": null, "raman_active": true, "kinetic_energy": "O 90%", "motion": "stretches Te–O"}, {"frequency_cm-1": 653, "symmetry": "A1 (∥ c)", "relative_intensity": 0, "raman_active": true, "kinetic_energy": "O 100%", "motion": "stretches Te–O"}, {"frequency_cm-1": 654, "symmetry": "B2", "relative_intensity": null, "raman_active": true, "kinetic_energy": "O 89%", "motion": "stretches Cr–O"}, {"frequency_cm-1": 740, "symmetry": "A1 (∥ c)", "relative_intensity": 2, "raman_active": true, "kinetic_energy": "O 98%", "motion": "stretches Te–O"}, {"frequency_cm-1": 748, "symmetry": "B2", "relative_intensity": null, "raman_active": true, "kinetic_energy": "O 89%", "motion": "stretches Te–O"}, {"frequency_cm-1": 749, "symmetry": "A1 (∥ c)", "relative_intensity": 0, "raman_active": true, "kinetic_energy": "O 100%", "motion": "stretches Te–O"}, {"frequency_cm-1": 776, "symmetry": "B2", "relative_intensity": null, "raman_active": true, "kinetic_energy": "O 100%", "motion": "stretches Te–O and Cr–O"}]}, "ground_state": {"method": "r²SCAN+U", "program": "dft", "energy_above_hull_meV_per_atom": 2, "magnetic_order": "ferrimagnetic"}, "notes_on_the_results": {"notes": ["The second strongest line, at 639 cm⁻¹, is 88% as strong as the strongest, so a small error could make them change places.", "The Born charges, as means over directions and each element's atoms, are 4.09 for Fe, 3.26 for Cr, 5.75 for Te and −2.18 for O. A line's dipole needn't follow from the mean Born charges, since their principal values run from 2.49 to 3.73 for Cr and from −3.28 to −1.17 for O."]}, "run_times": {"this_property": ["r²SCAN+U finite-difference Γ-point phonons with their ground state (18 atoms, 72 k-points, spin-polarised): 3.5 min on 16 vCPUs (AMD EPYC).", "r²SCAN+U single point with Berry-phase polarisation (18 atoms, 196 k-points, spin-polarised): 35 s on 4 vCPUs (AMD EPYC).", "r²SCAN+U single point with Berry-phase polarisation, 21 runs (18 atoms, 196 k-points, spin-polarised): 17 to 51 s each on 16 vCPUs, summing to 10 min.", "HSE06 single point (18 atoms, 32 k-points, spin-polarised): 32 s on 16 vCPUs (AMD EPYC).", "HSE06 DFPT permittivity and Born charges with their ground state (18 atoms, 32 k-points, further k-points of its own for the field's response, spin-polarised): 4.0 min on 32 vCPUs (Intel Xeon).", "Together these used 5.9 vCPU-hours."]}}